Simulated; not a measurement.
{"formula": "SrAgAs", "space_group": "P6_3/mmc", "property": "spin–orbit splittings at the band edges", "method": {"name": "r²SCAN with spin–orbit coupling", "program": "dft", "known_error": "In our tests on 11 semiconductors with no atom heavier than tellurium, r²SCAN's split-off energies were typically 5% under the measured ones (in Carrier and Wei, arXiv:cond-mat/0403409), while its gaps are usually too narrow, and its spin splittings have had only one test against measurement (Sakano et al., arXiv:1205.3005)."}, "notes": ["The bands, and so the gap, were made self-consistent with spin–orbit coupling, with no atom moved.", "The crystal has an inversion, which with time reversal keeps every level twofold, so no band's spins are split."], "caution": "The crystal's structure or ground state is in some doubt; see the notes after the results.", "values": {"r²SCAN_gap_without_the_coupling_eV": 0.1, "r²SCAN_gap_with_the_coupling_eV": 0.06, "valence_top_at": "Γ", "conduction_bottom_at": "Γ", "valence_spin_splitting_meV": 0, "valence_spin_splitting_coefficient_α_eV_Å": 0, "conduction_spin_splitting_meV": 0, "conduction_spin_splitting_coefficient_α_eV_Å": 0}, "structure": {"cell": {"a": 4.537, "c": 8.382}, "sites": [["Sr", "2a", 0, 0, 0], ["Ag", "2c", "1/3", "2/3", 0.25], ["As", "2d", "1/3", "2/3", 0.75]], "relaxed_in": "r²SCAN", "starting_structure": "a calculated one from the Open Quantum Materials Database"}, "ground_state": {"method": "r²SCAN", "program": "dft", "energy_above_hull_meV_per_atom": 0, "magnetic_order": "none"}, "notes_on_the_results": {"notes": ["Without the coupling, neither edge is a threefold level that lies clear of the other bands, so no split-off energy is given.", "The remaining notes are on the crystal's structure and ground state.", "The crystal's relaxation began in space group P6_3mc with 6 atoms in the primitive cell, and ended within 0.03 Å of the higher symmetry of space group P6_3/mmc.", "Learned potentials relaxed some other structures of this formula and put them higher, and DFT didn't calculate them, so one may still be lower.", "In r²SCAN, a gap as narrow as this crystal's is often half the real one, or less."]}, "run_times": {"this_property": ["r²SCAN+SOC single point with band energies (6 atoms, 144 k-points, with a search for the band edges over many further k-points): 8 s on 16 vCPUs (AMD EPYC)."]}}